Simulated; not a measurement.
{"formula": "Ca2Pt4ZnGa3", "space_group": "P-4m2", "property": "optical response and colour of a metal", "method": {"name": "r²SCAN", "program": "dft", "known_error": "In our tests on 21 metals, its reflectance near 633 nm missed the measured one by 4 percentage points in the median, but by 19 to 28 in copper, TiN and AuAl₂, and in an earlier test by 38 in VN."}, "notes": ["The spectrum is that of independent particles, without local fields or spin–orbit coupling. The free electrons' damping isn't calculated, but taken as 0.1 eV. The transitions between bands are smeared by 0.1 eV, and their lifetimes, which would smooth peaks and dips, are left out.", "A reflectance is a flat surface's at normal incidence, and the colour is that of its mirror reflection in daylight. They and ε are means over polarisations. The film is free-standing and has that mean ε, and the sunlight is AM1.5G. The sphere is far smaller than the wavelength, and a value for a range is a mean over photon energy.", "The lowest plasmon is taken as the first energy at which ε₁ rises through zero with an ε₂ under 2, or under 5 if that zero is sharp. The strongest peak of energy loss can lie far higher. Over 8 eV ε₁ often grazes zero, so the plasmon can be many eV wide, and another zero could have counted. Its energy hasn't been tested against measurement."], "values": {"unscreened_plasma_energy_of_free_electrons_eV": 4.31, "least_unscreened_plasma_energy_over_polarisations_eV": 4.1, "polarisation_of_plasmon_and_onset": "none, as they are those of the mean ε", "lowest_plasmon_eV": 13.69, "interband_onset_eV": null, "reflectance_percent": {"450 nm": 56, "550 nm": 63, "633 nm": 66, "650 nm": 68}, "permittivity_at_633_nm": {"ε1": -11, "ε2": 16}, "interband_ε2": {"0.5 eV": 94, "0.75 eV": 55, "1 eV": 41, "1.25 eV": 30, "1.5 eV": 25, "2 eV": 15, "3 eV": 7.6, "5 eV": 6.0}, "plasmonic_quality_−ε1/ε2_at_633_nm": 0.67, "colour_CIELAB": {"L*": 84, "a*": -1, "b*": 6, "C*": 6}, "sunlight_absorbed_by_an_opaque_piece_percent": 34, "daylight_through_a_10_nm_film_percent": 30, "width_of_hyperbolic_range_eV": 0.0, "absorption_of_a_small_sphere_in_water_um2_per_um3": {"400 to 700 nm": 24, "700 to 1350 nm": 4.5}, "mean_interband_ε2_from_800_to_2500_nm": 45}, "structure": {"cell": {"a": 4.113, "c": 10.909}, "sites": [["Ca", "2g", 0, 0.5, 0.253], ["Pt", "1a", 0, 0, 0], ["Pt", "1b", 0.5, 0.5, 0], ["Pt", "2g", 0, 0.5, 0.6393], ["Zn", "1c", 0.5, 0.5, 0.5], ["Ga", "1d", 0, 0, 0.5], ["Ga", "2g", 0, 0.5, 0.8664]], "relaxed_in": "r²SCAN", "starting_structure": "a calculated one from the Alexandria database"}, "ground_state": {"method": "r²SCAN", "program": "dft", "energy_above_hull_meV_per_atom": 0, "magnetic_order": "none"}, "notes_on_the_results": {"notes": ["The free electrons' plasma energy is 4.31 eV (4.4 across c and 4.1 along c). The mean ε₁ first rises through zero at 4.77 eV, but with an ε₂ of 5.6 that is too damped to count as a plasmon. The lowest zero that is sharp, or has little loss, is the plasmon at 13.69 eV.", "The mean ε₂ of the transitions between bands is already over 1 at 0.3 eV, the lowest energy that is looked at, so no onset is given. A clear window, in which it stays under 1 just above the plasmon, is looked for only where the plasmon lies under 5 eV.", "At 633 nm, by axis, ε is −7.8 + 17i across c and −16 + 13i along c. Depending on the polarisation, it reflects 62% across c and 76% along c, a contrast of 14 points.", "The absorption of a small sphere of it in water has no strong, clear peak between 0.5 and 5 eV, but rises to 66 μm² per μm³ by 5 eV. The sphere's plasmon needs ε₁ near −3.5 and a small ε₂.", "From 3.33 eV to 5.08 eV, ε₁ is negative for one polarisation and positive for another, and that is the widest of several such stretches. But to count as hyperbolic it has to be larger in size than ε₂ in both, and no such range is 0.05 eV wide. Within that stretch it comes nearest at 4.70 eV, where ε is −0.72 + 4.9i across c and 0.95 + 6.7i along c."]}, "run_times": {"this_property": ["r²SCAN single point with independent-particle optics (10 atoms, 324 k-points, 162-point k-mesh for the optics, 161 bands, k·p interpolation between the k-points): 2.0 min on 4 vCPUs (AMD EPYC)."]}}